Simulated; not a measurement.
{"formula": "C7H6BrNO", "space_group": "P2_12_12_1", "property": "effective masses", "method": {"name": "r²SCAN+rVV10 without spin–orbit coupling or phonons, as the bare bands' conductivity masses, averaged over each edge's carriers at 300 K", "program": "The DFT code and BoltzTraP2 26.3.1", "known_error": "We have no test on crystals of molecules or on bands as narrow as its electrons', whose masses depend strongly on the functional, and whose real carriers often hop as small polarons."}, "notes": ["A carrier's mass is the harmonic mean over directions.", "The distance to the next band is the least at one k-point, among the states within 0.1 eV of the edge.", "Values are capped at 50 mₑ. A heavier mass is only rough, and the interpolation's noise can make it far too light.", "Coordinates of k are in the reciprocal axes of the conventional cell.", "The remaining notes are on the crystal's structure and ground state.", "In a crystal of molecules, the gap in r²SCAN+rVV10 was typically 35 to 45% narrower than by G₀W₀ in our tests."], "values": {"electron_mass_mₑ": 8.7, "electron_masses_by_direction_mₑ": {"along a": 3.8, "along b": 17, "along c": "over 50"}, "electron_density_of_states_mass_mₑ": 9.2, "effective_density_of_conduction_states_at_300_K_per_cm3": 7e+20, "conduction_bottom_at": "Γ", "distance_to_the_next_conduction_band_eV": 0.0, "hole_mass_mₑ": 2.2, "hole_masses_by_direction_mₑ": {"along b": 1.1, "along a": 2.6, "along c": 14}, "hole_density_of_states_mass_mₑ": 3.5, "effective_density_of_valence_states_at_300_K_per_cm3": 1.6e+20, "valence_top_at": "zone-boundary point k = (0.5, 0, 0)", "distance_to_the_next_valence_band_eV": 0.0}, "structure": {"cell": {"a": 4.593, "b": 6.57, "c": 22.486}, "sites": [["C", "4a", 0.0061, 0.2404, 0.345], ["C", "4a", 0.0283, 0.4954, 0.4228], ["C", "4a", 0.0542, 0.9934, 0.8952], ["C", "4a", 0.0955, 0.0649, 0.3164], ["C", "4a", 0.1369, 0.3053, 0.3982], ["C", "4a", 0.1429, 0.8157, 0.9232], ["C", "4a", 0.1834, 0.0492, 0.842], ["H", "4a", -0.0055, 0.0179, 0.2751], ["H", "4a", 0.0263, 0.3224, 0.0081], ["H", "4a", 0.1183, 0.5842, 0.5856], ["H", "4a", 0.0396, 0.7714, 0.9643], ["H", "4a", 0.1689, 0.8299, 0.1742], ["H", "4a", 0.1766, 0.0506, 0.0952], ["O", "4a", 0.1033, 0.4455, 0.9865], ["N", "4a", 0.1367, 0.616, 0.4619], ["Br", "4a", 0.0488, 0.285, 0.8014]], "relaxed_in": "r²SCAN+rVV10", "starting_structure": "a measured one from the Crystallography Open Database"}, "ground_state": {"method": "r²SCAN+rVV10", "program": "dft", "energy_above_hull_meV_per_atom": 398, "magnetic_order": "none"}, "notes_on_the_results": {"notes": ["Electrons, whose edge lies at Γ: 3.78 mₑ along a, 16.9 along b and 52 along c, with a harmonic mean of 8.75. Their density-of-states mass, with all bands and valleys, is 9.18 mₑ. At the edge's own wavevector, the next band lies 0.01 eV higher. Among the states within 0.1 eV of the edge, that vertical distance falls to zero.", "Two bands meet at the valence top, to within 5 meV.", "The remaining notes are on the crystal's structure and ground state.", "Its volume ends 5% smaller than in the measured structure from which it began. The calculation leaves out thermal and zero-point expansion."]}, "run_times": {"this_property": ["r²SCAN+rVV10 single point with band energies, 6 runs (64 atoms, 18 k-points): from 13 s (bands at 1 k-point) to 2.4 min (bands at 320 k-points) on 16 vCPUs (Intel Xeon), summing to 7.3 min.", "BoltzTraP2, band interpolation and Boltzmann transport (64 atoms, 8 bands, 118 irreducible k-points): 3 s on 4 vCPUs (AMD EPYC).", "Together these used 1.9 vCPU-hours."]}}